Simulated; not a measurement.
{"formula": "Ba2Sr3As4", "space_group": "P2_1/c", "property": "point defect", "of": {"defect": "O on As's site", "site": ["As", "4e", 0.3954, 0.5349, 0.6785]}, "method": {"name": "HSE06 supercell at one k-point, with the atoms held where r²SCAN+rVV10 left them after a search in PBEsol, and corrected for its size", "program": "VASP 6.6.1, with our DFT code for the band gap and the permittivities, and pydefect 0.10.1 for the correction", "known_error": "Twenty donors' levels were 0.13 eV from measured ones on average, but the eight deeper than 0.1 eV were 0.3 off and the worst 1.2."}, "notes": ["Only the nearest neighbours are listed, so longer bonds may be left out."], "caution": "Some of these results are doubtful; see the notes after them.", "values": {"host_band_gap_eV": 1.29, "stable_charges": null, "transition_levels": [{"charges": "+1/-1", "above_valence_band_eV": null, "below_conduction_band_eV": null}]}, "structure": {"cell": {"a": 8.911, "b": 8.352, "c": 8.284, "beta": 114.13}, "sites": [["Ba", "4e", 0.3058, 0.1785, 0.4529], ["Sr", "2a", 0, 0, 0], ["Sr", "4e", 0.2854, 0.6516, 0.288], ["As", "4e", 0.003, 0.1085, 0.6097], ["As", "4e", 0.3954, 0.5349, 0.6785]], "relaxed_in": "r²SCAN+rVV10", "starting_structure": "a guess, made by putting other elements into another crystal's structure, and relaxing or resizing it with learned potentials"}, "ground_state": {"method": "r²SCAN+rVV10", "program": "our DFT code", "energy_above_hull_meV_per_atom": 0, "magnetic_order": "none"}, "notes_on_the_results": {"notes": ["Charges from +1 to −1 were calculated, in a supercell of 54 atoms whose images lie 11.8 Å apart. There, at one k-point, VASP relaxed ten defect structures with PBEsol, and then, with r²SCAN+rVV10, the best at each charge that the defect held. A relaxation stops, often at its first step in the second functional, once it is predicted to gain under 4 meV more in the first or 8 meV in the second, and that gain is counted. One that runs out of steps may have up to 50 meV left. The size correction (after Kumagai and Oba) uses a static permittivity of 18 to 21 by axis. Of two sites it is on the one that is lowest at a charge of +1, by 1.30 eV in PBEsol. Its other charges were started only there, and on another site its levels may differ.", "VASP then ran HSE06 on two of the defect's structures and on the perfect cell, with the atoms held. Those are the states that were stable in r²SCAN or might become so, and the hybrid hasn't tested any other charge. The valence-band top is the perfect cell's highest level, moved by r²SCAN's step from its k-point to the true top, and the gap of 1.3 eV is HSE06's by our DFT code.", "As the Fermi level rises through the gap, the defect's charge seems to go from +1 to −1. (+1/−1) isn't settled: at a charge of 0, its electron might trap itself in so polar a crystal, and no distortion that would trap it was calculated. Whatever that state's energy, the charges +1 and −1 cross 0.68 eV above the valence-band top and 0.61 eV below the conduction-band bottom, so the donor level is at least that deep. The charge of −1 may not be stable at all, since the state at a charge of 0 may lie lower.", "Counting from the valence-band top, the study from r²SCAN+rVV10's energies, in the same gap, has (+1/−1) unsettled at 0.64 eV. Not all of that study's levels are settled.", "At a charge of +1, it has 4 Sr at 2.50 to 3.08 Å and 2 Ba at 2.80 to 3.36 Å, where As had 4 Sr at 3.06 to 3.23 Å and 3 Ba at 3.23 to 3.43 Å, and lies 0.7 Å off the site. At a charge of −1, it has 3 Sr at 2.40 to 2.63 Å and 2 Ba at 2.83 to 3.54 Å, where As had 4 Sr at 3.06 to 3.23 Å and 3 Ba at 3.23 to 3.43 Å, and lies 1.0 Å off the site.", "The remaining notes are on the crystal's structure and ground state.", "At its size, the gap in r²SCAN+rVV10 is typically 20 to 40% too narrow, by our tests, and can be under half the real one."]}, "run_times": {"this_property": ["Our DFT code, r²SCAN single point (18 atoms, 16 k-points): 13 s on 4 vCPUs (Intel Xeon).", "Our DFT code, r²SCAN single point (18 atoms, 72 k-points): 20 s on 16 vCPUs (Intel Xeon).", "Our DFT code, r²SCAN single point with band energies, 4 runs (18 atoms, 16 k-points): from 10 s (bands at 20 k-points) to 20 s (bands at 55 k-points) on 16 vCPUs (Intel Xeon), summing to 61 s.", "Our DFT code, r²SCAN single point with band energies, 3 runs (18 atoms): from 24 s (16 k-points, bands at 5 k-points) to 43 s (36 k-points, bands at 4 k-points) on 4 vCPUs (Intel Xeon), summing to 92 s.", "Our DFT code, HSE06 single point with band energies (18 atoms, 36 k-points, bands at 7 k-points): 10 min on 32 vCPUs (Intel Xeon).", "Our DFT code, r²SCAN DFPT Γ-point phonons, permittivity and Born charges with their ground state (18 atoms, 40 k-points, 192-point k-mesh for the field's response in a reduced basis): 27 min on 16 vCPUs (Intel Xeon).", "pydefect, finite-size charge corrections, 11 runs: 2 to 3 s each on 4 vCPUs (AMD EPYC), summing to 23 s.", "Its runs, timed or not, include those on the perfect crystal, and the semilocal search for the defect's structures."]}}